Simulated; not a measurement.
{"formula": "BaIrGa", "space_group": "P4/nmm", "property": "electric field gradients and quadrupole couplings", "method": {"name": "r²SCAN+rVV10", "program": "dft", "known_error": "These runs use's own PAW data, which differ from the ground state's."}, "notes": ["The gradients are for atoms at rest. Vzz is the tensor's principal value of largest size. A coupling is the size of eQVzz/h, for the isotope's tabulated quadrupole moment Q (Stone, IAEA, INDC(NDS)-0833, 2021).", "Spin–orbit coupling is left out, which can move the gradients at and beside Ir. In our tests it moved some heavy elements' by next to nothing, and Bi's in Bi₂Se₃ by over half."], "caution": "Some of these results are doubtful; see the notes after them.", "structure": {"origin_choice": 2, "cell": {"a": 4.424, "c": 8.009}, "sites": [["Ba", "2c", 0.25, 0.25, 0.3036], ["Ir", "2a", 0.75, 0.25, 0], ["Ga", "2c", 0.25, 0.25, 0.8497]], "relaxed_in": "r²SCAN+rVV10", "starting_structure": "a calculated one from the Alexandria database"}, "values": {"sites": {"Ba": {"Vzz_1e21_V_per_m2": -2.98, "asymmetry": 0.0, "isotope": "137Ba", "quadrupole_coupling_size_MHz": 17.0, "highest_NQR_line_MHz": 8.49}, "Ir": {"Vzz_1e21_V_per_m2": 26.6, "asymmetry": 0.0, "Vzz_axis": "along c", "isotope": "191Ir", "quadrupole_coupling_size_MHz": 526, "highest_NQR_line_MHz": 263}, "Ga": {"Vzz_1e21_V_per_m2": -0.76, "asymmetry": 0.0, "isotope": "69Ga", "quadrupole_coupling_size_MHz": 3.14, "highest_NQR_line_MHz": 1.57}}}, "ground_state": {"method": "r²SCAN+rVV10", "program": "dft", "energy_above_hull_meV_per_atom": 1, "magnetic_order": "none"}, "notes_on_the_results": {"notes": ["By Löwdin's projections in the DFT code, Ir's d orbitals hold 8.12 electrons, and dxy + dx²−y² − (dxz + dyz)/2 − dz² is −0.24, with z along the axis of Vzz. These counts move charge from anions to cations, so they compare only between sites with like neighbours, and to about 0.03 electron. A positive imbalance makes Vzz more positive, but uneven p orbitals, which aren't counted, often outweigh it.", "The gradient at Ir is less sure than the known error says.", "At Ba and Ga, a coarser mesh of k-points may change the gradient by up to a quarter, or by 0.04 × 10²¹ V/m² where it is small.", "The remaining notes are on the crystal's structure and ground state.", "The ground state's bands, in r²SCAN+rVV10, touch or overlap only slightly, and that functional can close a real gap.", "Spin–orbit coupling takes the ground state's density of states at the Fermi level from 0.09 to 0.19 per eV per atom."]}, "run_times": {"this_property": ["r²SCAN+rVV10 single point with electric field gradients (6 atoms, 2,366 k-points): 49 s on 4 vCPUs (Intel Xeon).", "r²SCAN+rVV10 single point with electric field gradients on a coarser k-mesh as a check (6 atoms, 1,152 k-points): 42 s on 4 vCPUs (Intel Xeon).", "r²SCAN+rVV10 single point (6 atoms, 576 k-points): 20 s on 4 vCPUs (AMD EPYC).", "Together these used 7.4 vCPU-minutes."]}}